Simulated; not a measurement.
{"formula": "Al0.625Ti0.375N", "space_group": "P6_3mc", "property": "random alloy", "of": {"alloy": "Al1-xTixN", "x": 0.375}, "method": {"name": "r²SCAN on a special quasirandom cell of 64 atoms, at 0 K and without the entropy of mixing; the gap is HSE06's without spin–orbit coupling, from that cell's highest filled level to its lowest empty one", "program": "The DFT code, and icet 4.0 for the arrangement", "known_error": "We have no test on such magnets, and in our tests on 44 magnetic insulators of 3d metals HSE06 missed the measured gap by 0.7 eV on average."}, "notes": ["Those differ slightly, which adds to the error of any difference between the runs, and can by itself fail a check.", "The gap is that of one small arrangement, whose outermost levels may lie on a few atoms, so it can differ in a larger cell.", "Without a U, r²SCAN's gap in a compound with moments on an open d shell can be several times too narrow, or missing.", "HSE06 can hold up the moments of an open d shell, and open a false gap in a compound that is really a metal, or make a real gap far too wide.", "The distances are means over each shared site's 4 nearest atoms.", "The formation energy is relative to fcc Al, ω-Ti (lower in r²SCAN than its usual form) and N₂ molecules.", "Our list of phases has no other structure of this formula, so none was compared."], "caution": "Some of these results are doubtful; see the notes after them.", "structure": {"cell": {"a": 3.265, "c": 4.713}, "sites": [[{"Al": 0.625, "Ti": 0.375}, "2b", "1/3", "2/3", 0], ["N", "2b", "1/3", "2/3", 0.4222]], "relaxed_in": "r²SCAN", "starting_structure": "one between the relaxed AlN and TiN, both begun in the structure of AlN, which is a measured one from the Crystallography Open Database"}, "values": {"band_gap_eV": 0.73, "mixing_energy_meV_per_atom": 224.9, "interaction_parameter_eV_per_shared_site": 1.919, "formation_energy_eV_per_atom": -1.481, "net_spin_moment_μB_per_atom": 0.06, "mean_sizes_of_spin_moments_in_atomic_spheres_μB": {"Ti": 0.2}, "density_g_per_cm3": 3.73, "volume_Å3_per_atom": 10.88, "volume_above_vegards_law_percent": 1.3, "mean_nearest_neighbour_distances_Å": {"Al–N": 1.9, "Ti–N": 2.04}}, "ground_state": {"method": "r²SCAN", "program": "dft", "energy_above_hull_meV_per_atom": 267}, "notes_on_the_results": {"notes": ["TiN relaxes far from this structure, into space group P6_3/mmc, and the mixing energy and Vegard's law are taken from that form.", "Among measured and predicted phases the hull is of AlN (P6_3mc) and TiN (Fm-3m), and lies 42 meV per atom below those end members.", "Neither end member was found to have moments, and the cell was started with parallel spins on Ti. Another cell, which was started without spin, gave a mixing energy of 228.4 meV per atom, at x = 0.375. No other start was tried, so a lower state may exist.", "The structure is the supercell's average, in AlN's symmetry, and the atoms lie up to 0.56 Å from its sites. A learned potential took the relaxation's first steps, and DFT finished it."]}, "run_times": {"this_property": ["r²SCAN single point, 7 runs (4 atoms): from 4 s (320 k-points, spin-polarised) to 7 s (900 k-points, spin-polarised, light settings) on 4 vCPUs, summing to 40 s.", "r²SCAN single point, 4 runs: from 11 s (4 atoms, 2,400 k-points) to 7.4 min (64 atoms, 150 k-points, spin-polarised) on 16 vCPUs (AMD EPYC), summing to 10 min.", "r²SCAN relaxation, 8 runs (4 atoms): from 5 s (320 k-points, 5 steps) to 26 s (1,008 k-points, spin-polarised, 13 steps) on 4 vCPUs, summing to 99 s.", "r²SCAN relaxation, 3 runs: from 11 s (4 atoms, 5,776 k-points, 6 steps) to 5.6 min (64 atoms, 4×4×4 k-mesh, spin-polarised, 5 steps) on 16 vCPUs (AMD EPYC), summing to 8.0 min.", "r²SCAN single point with band energies, 3 runs (4 atoms): from 6 s (320 k-points, bands at 129 k-points) to 6 s (1,210 k-points, bands at 380 k-points) on 4 vCPUs, summing to 18 s.", "r²SCAN single point with band energies, 3 runs (64 atoms, 150 k-points, spin-polarised): from 6.5 min (bands at 34 k-points) to 11 min (bands at 133 k-points) on 16 vCPUs (AMD EPYC), summing to 25 min.", "The learned potential PET-MAD, first guess at the structure, which DFT may not use (4 atoms): 10 s on 4 vCPUs (Intel Xeon).", "The learned potential PET-OMat, relaxations of the shaken end members, with the choice of their supercell (64 atoms): 25 s on 4 vCPUs (AMD EPYC).", "icet and the learned potential PET-OMat, search for a special quasirandom structure, and its relaxation to start DFT from (64 atoms): 32 s on 4 vCPUs (Intel Xeon).", "r²SCAN relaxation, unconverged, 2 runs (64 atoms, 4×4×4 k-mesh, 6 steps): 4.1 min and 9.9 min (spin-polarised) on 16 vCPUs (AMD EPYC).", "HSE06 single point with band energies, 3 runs (64 atoms, 12 k-points, spin-polarised): from 4.8 min (bands at 6 k-points) to 13 min (bands at 15 k-points) on 32 vCPUs (AMD EPYC), summing to 26 min.", "PBEsol+U single point, 2 runs (64 atoms, 8 k-points, spin-polarised): 36 to 40 s each on 16 vCPUs (AMD EPYC).", "PBEsol+U search for the lowest filling of the orbitals (64 atoms, 8 k-points, spin-polarised, light settings): 7.4 min on 16 vCPUs (AMD EPYC).", "HSE06 single point with band energies (64 atoms, 12 k-points, bands at 6 k-points, spin-polarised): 41 min on 32 vCPUs (AMD EPYC).", "Together these used 54 vCPU-hours.", "Its runs, timed or not, include those on its pure end members."]}}